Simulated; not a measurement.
{"formula": "CH3O3PPb", "space_group": "R-3", "property": "spin–orbit splittings at the band edges", "method": {"name": "r²SCAN with spin–orbit coupling", "program": "dft", "known_error": "In our tests on 11 semiconductors with no atom heavier than tellurium, r²SCAN's split-off energies were typically 5% under the measured ones (in Carrier and Wei, arXiv:cond-mat/0403409), while its gaps are usually too narrow, and its spin splittings have had only one test against measurement (Sakano et al., arXiv:1205.3005)."}, "notes": ["The bands, and so the gap, were made self-consistent with spin–orbit coupling, with no atom moved.", "The crystal has an inversion, which with time reversal keeps every level twofold, so no band's spins are split.", "The ground state's gap with the coupling is from another run, whose band edges were sought in another way.", "Coordinates of k are in the reciprocal axes of the conventional cell.", "The remaining notes are on the crystal's structure and ground state.", "The gap in r²SCAN+rVV10 is typically 20 to 30% too narrow, by our tests.", "With spin–orbit coupling a gap in r²SCAN+rVV10 is usually too narrow, so it needn't be nearer the real one than the gap without."], "caution": "The crystal's structure or ground state is in some doubt; see the notes after the results.", "values": {"r²SCAN_gap_without_the_coupling_eV": 4.75, "r²SCAN_gap_with_the_coupling_eV": 4.56, "valence_top_at": "zone-boundary point k = (0, 1, 0.5)", "conduction_bottom_at": "near k = (1, 0, 0.19)", "valence_spin_splitting_meV": 0, "valence_spin_splitting_coefficient_α_eV_Å": 0, "conduction_spin_splitting_meV": 0, "conduction_spin_splitting_coefficient_α_eV_Å": 0}, "structure": {"cell": {"a": 19.504, "c": 6.89}, "sites": [["Pb", "18f", 0.0479, 0.4455, 0.3621], ["H", "18f", 0.0193, 0.1507, 0.3415], ["H", "18f", 0.0795, 0.1616, 0.136], ["H", "18f", 0.0919, 0.8759, 0.3504], ["C", "18f", 0.0715, 0.1923, 0.2585], ["P", "18f", 0.0601, 0.4536, 0.8379], ["O", "18f", 0.0169, 0.7641, 0.9489], ["O", "18f", 0.0137, 0.4056, 0.0149], ["O", "18f", 0.0101, 0.4723, 0.6994]], "relaxed_in": "r²SCAN+rVV10", "starting_structure": "a calculated one from the Materials Project"}, "ground_state": {"method": "r²SCAN+rVV10", "program": "dft", "energy_above_hull_meV_per_atom": 22, "magnetic_order": "none"}, "notes_on_the_results": {"notes": ["Without the coupling, neither edge is a threefold level that lies clear of the other bands, so no split-off energy is given.", "The remaining notes are on the crystal's structure and ground state.", "The ground state's band edges weren't searched for again with spin–orbit coupling, so its gap with that may be too wide."]}, "run_times": {"this_property": ["r²SCAN single point, 2 runs (54 atoms): 8 s (16 k-points) and 14 s (54 k-points) on 16 vCPUs (AMD EPYC).", "r²SCAN single point with band energies, 3 runs (54 atoms, 16 k-points): from 19 s (bands at 19 k-points) to 41 s (bands at 48 k-points) on 16 vCPUs, summing to 82 s.", "r²SCAN+SOC single point with band energies (54 atoms, 16 k-points, with a search for the band edges over many further k-points): 30 s on 16 vCPUs (AMD EPYC).", "Together these used 36 vCPU-minutes."]}}